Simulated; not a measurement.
{"formula": "Fe", "space_group": "Im-3m", "property": "the elastic constants, and the bulk, shear and Young's moduli", "method": {"name": "small strains, starting from the crystal as relaxed in optB88-vdW", "program": "VASP 6.6.1", "run_in": "optB88-vdW", "as_run": ["VASP strained the relaxed crystal, in optB88-vdW."], "in_general": "The cell is strained slightly along each independent direction, its atoms are relaxed, and the elastic constants are read from the stresses, in the ground state's own method and magnetic order. The moduli are Hill's means for a dense polycrystal at 0 K. They say how a perfect crystal gives at first, and nothing of when it yields or breaks. Our DFT code, VASP or ABINIT gives the forces and stresses, and our own scripts fit the constants to them. Outside our DFT code they also relax the atoms, and they correct VASP's stress for its cutoff."}, "notes": ["VASP strained the relaxed crystal, in optB88-vdW."], "caution": "Some of these results are doubtful; see the notes after them.", "structure": {"cell": {"a": 2.823}, "sites": [["Fe", "2a", 0, 0, 0]], "relaxed_in": "optB88-vdW", "starting_structure": "a measured one from the Crystallography Open Database"}, "values": {"bulk_modulus_in_GPa": null, "shear_modulus_in_GPa": null, "Young's_modulus_in_GPa": null}, "notes_on_the_results": {"notes": ["Stiffness: no reliable result. A strained cell lies 0.9 meV per atom lower than it would if its stress were linear in the strain, so the stresses give no reliable elastic constants. That can happen where a strain lets an open shell's orbitals or spins settle into another state, or where the crystal is near an instability.", "A linear fit to the stresses all the same gives, in GPa, C₁₁ = 289, C₁₂ = 158, C₄₄ = 102 (atoms relaxed under strains of about 2%). Hill's mean of those gives a bulk modulus of 202 GPa and a shear modulus of 85.5 GPa. These numbers may be far off, and don't count as results."]}, "run_times": {"this_calculation": ["The learned potential PET-OMat, finite-difference Hessian to precondition DFT's relaxation, 3 runs (1 atom): 1 s each on 4 vCPUs (AMD EPYC), summing to 3 s.", "VASP, optB88-vdW relaxation in a fixed cell for the elastic constants, 3 runs (1 atom, 33×33×33 k-mesh, spin-polarised, 1 step): 68 s to 4.3 min each on 16 vCPUs, summing to 9.2 min.", "Together these used 2.5 vCPU-hours."]}}